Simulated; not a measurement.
{"formula": "Zn2Ga", "space_group": "Cmcm", "property": "electric field gradients and quadrupole couplings", "method": {"name": "r²SCAN", "program": "dft", "known_error": "In our tests on 74 crystals, 83 quadrupole couplings of various elements lay typically 10% from the measured ones, and within 25% four times in five, though small ones can be far off."}, "notes": ["The gradients are for atoms at rest. Vzz is the tensor's principal value of largest size. A coupling is the size of eQVzz/h, for the isotope's tabulated quadrupole moment Q (Stone, IAEA, INDC(NDS)-0833, 2021). A site's number counts its element's sites in the structure's order."], "caution": "Some of these results are doubtful; see the notes after them.", "values": {"sites": {"Zn1": {"Vzz_1e21_V_per_m2": -3.83, "asymmetry": 0.76, "isotope": "67Zn", "quadrupole_coupling_size_MHz": 11.3, "highest_NQR_line_MHz": 3.11}, "Zn2": {"Vzz_1e21_V_per_m2": 4.03, "asymmetry": 0.71, "isotope": "67Zn", "quadrupole_coupling_size_MHz": 11.9, "highest_NQR_line_MHz": 3.3}, "Ga": {"Vzz_1e21_V_per_m2": -6.04, "asymmetry": 0.66, "Vzz_axis": "along b", "isotope": "69Ga", "quadrupole_coupling_size_MHz": 25.0, "highest_NQR_line_MHz": 13.4}}}, "structure": {"cell": {"a": 2.819, "b": 13.288, "c": 5.052}, "sites": [["Zn", "4c", 0, 0.0459, 0.25], ["Zn", "4c", 0, 0.3839, 0.25], ["Ga", "4c", 0, 0.7154, 0.25]], "relaxed_in": "r²SCAN", "starting_structure": "a calculated one from the Alexandria database"}, "ground_state": {"method": "r²SCAN", "program": "dft", "energy_above_hull_meV_per_atom": 95, "magnetic_order": "none"}, "notes_on_the_results": {"notes": ["By Löwdin's projections, Ga's p orbital along the axis of Vzz holds 1.13 electrons, and the two across it 0.75 each on average. These counts move charge from anions to cations, so they compare only between sites with like neighbours, and to about 0.03 electron. In our tests such counts followed large changes of a gradient, but not always those of about 10%.", "At Zn1 and Zn2, a coarser mesh of k-points may change the gradient by up to a quarter, or by 0.04 × 10²¹ V/m² where it is small.", "The remaining notes are on the crystal's structure and ground state.", "Another structure of this formula, one from Alexandria in space group P-3m1, lies 29 meV per atom below the crystal."]}, "run_times": {"this_property": ["r²SCAN single point with electric field gradients, 2 runs (6 atoms): 11 s (4,410 k-points) and 11 s (2,112 k-points) on 16 vCPUs.", "r²SCAN single point (6 atoms, 960 k-points): 17 s on 4 vCPUs (AMD EPYC).", "Together these used 7.0 vCPU-minutes."]}}